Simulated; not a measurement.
{"formula": "V2O3F3", "space_group": "P1", "property": "refractive index and optical absorption", "method": {"name": "r²SCAN+U by independent particles, moved to HSE06's gap, without excitons, local fields, phonons or spin–orbit coupling", "program": "dft", "known_error": "We have no test on magnets, and in our tests on 54 other crystals with direct gaps over 1.2 eV, it missed the refractive index measured below the gap by 3% on average."}, "notes": ["The onsets share the error of HSE06's gap. In our tests on seven magnetic oxides of Ti or V, HSE06's gap was 0.9 to 2.2 eV wider than the measured one.", "The remaining notes are on the crystal's structure and ground state.", "r²SCAN+U can choose the wrong magnetic order, or give one to a crystal that really has none.", "A U can give moments to a compound with one d electron that really has none, as it does the metal SrVO₃, and VO₂, whose ions really pair."], "caution": "Some of these results are doubtful; see the notes after them.", "structure": {"cell": {"a": 5.112, "b": 5.151, "c": 12.957, "alpha": 89.4, "beta": 89.26, "gamma": 60.25}, "sites": [["V", "1a", 0, 0, 0], ["V", "1a", 0.0303, 0.0216, 0.4881], ["V", "1a", 0.3292, 0.3132, 0.8236], ["V", "1a", 0.3659, 0.3732, 0.3281], ["V", "1a", 0.6517, 0.6842, 0.1527], ["V", "1a", 0.691, 0.619, 0.6607], ["O", "1a", 0.0478, 0.4267, 0.7404], ["O", "1a", 0.1102, 0.2222, 0.4104], ["O", "1a", 0.2647, 0.6493, 0.4095], ["O", "1a", 0.2671, 0.1059, 0.9051], ["O", "1a", 0.3722, 0.764, 0.0749], ["O", "1a", 0.4738, 0.5864, 0.7466], ["O", "1a", 0.5882, 0.4183, 0.2446], ["O", "1a", 0.7791, 0.3351, 0.5827], ["O", "1a", 0.7978, 0.9146, 0.0782], ["F", "1a", 0.021, 0.5672, 0.2464], ["F", "1a", 0.1126, 0.6734, 0.9042], ["F", "1a", 0.3676, 0.9195, 0.5803], ["F", "1a", 0.4407, -0.0047, 0.2493], ["F", "1a", 0.6201, 0.0132, 0.7441], ["F", "1a", 0.6764, 0.0777, 0.4111], ["F", "1a", 0.6854, 0.2639, 0.909], ["F", "1a", 0.9323, 0.7659, 0.578], ["F", "1a", 0.9535, 0.341, 0.0757]], "relaxed_in": "r²SCAN+U (U = 1 eV on V)", "starting_structure": "a calculated one from the Materials Project"}, "values": {"refractive_index_at_long_wavelengths": 2.08, "electronic_permittivity": 4.34, "refractive_index_at_589_nm": 2.22, "refractive_index_at_589_nm_by_polarisation": {"at 57° from a": 2.04, "at 34° from b": 2.18, "at 35° from c": 2.42}, "birefringence_at_long_wavelengths": 0.309, "birefringence_at_589_nm": 0.375, "abbe_number": null, "onset_of_direct_absorption_at_1_per_μm_eV": 2.66, "onset_above_band_gap_eV": 0.04, "onset_of_direct_absorption_at_10_per_μm_eV": 3.08, "direct_absorption_at_589_nm_per_μm": 0, "efficiency_of_an_ideal_solar_cell_0.5_μm_thick_by_direct_absorption_percent": 8.5}, "ground_state": {"method": "r²SCAN+U", "program": "dft", "energy_above_hull_meV_per_atom": 16, "magnetic_order": "antiferromagnetic"}, "notes_on_the_results": {"notes": ["Every transition is moved up by 1.42 eV, which makes the least direct gap 2.64 eV, as in HSE06. That is also its band gap, to within 0.02 eV.", "The transition across r²SCAN+U's least direct gap is weak: its Kane energy 2|p|²/m is 0.01 eV, as a mean over polarisations. The first transition at that point whose mean Kane energy is 1 eV or more lies 2.58 eV higher.", "Some polarisation reaches 1 per μm at 2.64 eV, and at 3.00 eV all of them do, a spread of 0.36 eV. The first polarisation lies at 38° from a and the last at 57° from a, 77° apart. In between, the strongest absorption falls back to 1.9 per μm, at 2.73 eV.", "Up to 10 eV, the mean ε₂, smoothed by 0.1 eV, has peaks of 3.6 at 3.2 eV and 6.0 at 5.8 eV.", "The mean index rises by 0.1655 from 656 to 486 nm, for an Abbe number of 7.4, which doesn't count, since the crystal absorbs at or near those wavelengths.", "Sunlight (AM1.5G) offers 4.8 mA/cm² above the band gap of 2.62 eV, of which a film 500 nm thick on a mirror, with no reflection at its front, absorbs 4.0. With only the radiative loss of a perfect absorber with that gap, a film's efficiency would be 8.5%. That is as uncertain as the absorption near the edge.", "The shift exceeds the gap that it corrects, so the strength of the absorption near the edge is uncertain. Where that absorption is strong, the index is uncertain too, even at long wavelengths. In a magnet one shift for all transitions is crude, and those within an ion's own shell, which colour many such crystals, are missing.", "The remaining notes are on the crystal's structure and ground state.", "Another structure of this formula, one built by analogy in space group P-1, is large and not calculated here, and lies about 10 meV per atom below the crystal by learned potentials' estimate. The estimate rests on a structure that a learned potential relaxed, and DFT didn't."]}, "run_times": {"this_property": ["HSE06 single point with band energies (48 atoms, 16 k-points, bands at 4 k-points, spin-polarised): 86 s on 32 vCPUs (AMD EPYC).", "r²SCAN+U single point with independent-particle optics (48 atoms, 96 k-points, 387 bands, k·p interpolation between the k-points, spin-polarised): 7.5 min on 16 vCPUs (AMD EPYC).", "r²SCAN+U single point with independent-particle optics (48 atoms, 96 k-points, 1 k-point for the optics, 120 empty bands, spin-polarised): 8.3 min on 16 vCPUs (Intel Xeon).", "Together these used 5.0 vCPU-hours."]}}